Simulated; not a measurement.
{"step": "CH3NCH2* → CH3N* + CH2*", "face": "NiSi(111)", "about": "Part of a network of reactions for the thermal atomic layer deposition of NiSi on itself. The slab was cut from the crystal at rev-vdW-DF2's lattice (a = 5.156, b = 3.364, c = 5.600 Å), and is 8.2 Å thick, with its lowest 57% of atoms held and Ni and Si outermost. In rev-vdW-DF2 it had the lowest surface energy, by only 1 to 3%, of 39 endings of 9 low-index faces that aren't polar, each in its smallest cell, at chemical potentials midway between those of the film's equilibria with its two neighbouring solids. In rev-vdW-DF2's tests of this slab with Cl, CO and an adatom, a finer k-mesh than the energies' moved an energy of adsorption by up to 0.01 eV (0.8%), a wider cell (where the site was the same) by 0.009 eV (0.7%), and more held layers by 0.03 eV (2.3%), where the percentages are of those energies' mean size.", "method": "Plane-wave PAW DFT in our DFT code. rev-vdW-DF2 made the structures and vibrations, from starts that learned potentials proposed, and r²SCAN+rVV10, optB88-vdW and RPBE are single points on those structures. optB88-vdW is close kin to rev-vdW-DF2, so their agreement shows little, and RPBE has no dispersion, so it binds large fragments too weakly. A star marks what is adsorbed. Each fragment is alone in its cell on a clean face, where a film that grows is crowded and rough. Energies are electronic, with no zero-point energy unless they say so. The slab is Ni42Si48, with its lowest 51 atoms held, in a cell of 1.16 nm² by 25 Å, with a dipole correction. Its k-mesh is 2×2 shifted for structures and 3×3 shifted for energies, which are extrapolated from a Gaussian smearing of 0.2 eV. Each energy had a search for lower electronic states. rev-vdW-DF2's also tested for a magnet, and the other methods have spin only where it found one. Wavenumbers are with the slab held still, so by the reduced mass the stretch of a bond to one of its atoms is too low, by up to about half where that atom is much the lighter. Reactants and products are each at their lowest found, and apart, from runs that aren't among those timed here. Free molecules and solids were relaxed in rev-vdW-DF2 too, in cells and meshes of their own, and each method has one cutoff for them and the slab. Atoms count as bonded within 1.22 times the sum of their covalent radii plus 0.1 Å, and hollows of different stacking aren't told apart.", "search": "The learned potential PET-MAD began 18 scans and 40 guesses with the bonds half made, and refined the lowest, which it also tried at 24 other places. Another learned potential climbed from 32 copies of the lowest tops. DFT tried 1 of the lowest paths, and a lower one may exist. Moves between sites and conformers are taken to be faster than the step. One calculator jumped between all these structures, which is the likely cause of any warning on its trajectory's energy.", "known_errors": ["Against 15 barriers of small molecules on Ru, Rh, Ir and NiAl, derived from measurements (three are those of functionals that match molecular beams, one of them RPBE), the mean absolute error was 0.41 eV (46% of the mean size) in rev-vdW-DF2, 0.50 (55%) in r²SCAN+rVV10, 0.35 (39%) in optB88-vdW and 0.16 (18%) in RPBE. On average rev-vdW-DF2 put the 7 from the gas 0.56 eV (77%) too low, the 5 splittings on the surface 0.29 eV (31%) too low and the 3 recombinations 0.28 eV (22%) too high. In rev-vdW-DF2, 29 differences between them of over 0.2 eV (0.87 on average) were 58% off, and 86% had the right sign. So rev-vdW-DF2 missed our pass mark (0.2 eV and 25%, with differences under 50% off and 85% right in sign). RPBE met it. Trends between faces are barely tested. No measured case had a halogen, a precursor or a large ligand, or was on Mo or a silicide.", "A random 162 steps were searched again on PET-MAD alone, about three times as hard and from another seed. In rev-vdW-DF2 its top was over 0.1 eV lower (about 14% of a typical barrier) in 24, and that much higher in 11. Only 10 of the lower ones were converged saddles that lead to the products, and those were at most 0.5 eV lower.", "As a test of the program alone, VASP made r²SCAN+rVV10 single points on the same structures for 1099 steps of smaller fragments without spin. Its barriers differed from our DFT code's by a mean 0.004 eV (0.6% of their mean size), and by at most 0.03."], "outcome": "The top is a saddle that was converged on DFT's forces, with a negative curvature along its mode. DFT relaxations from its two sides gave the structures before and after it. Those could stop at 0.05 eV/Å, so either may be a shelf and no true minimum.", "top_above_the_reactants_eV": {"rev-vdW-DF2": 1.2, "r²SCAN+rVV10": 1.18, "optB88-vdW": 1.11, "RPBE": 1.16, "range": "0.09 eV, 8% of their mean size (0.09 eV without RPBE)"}, "top_above_the_free_molecule_eV": {"rev-vdW-DF2": -1.23, "r²SCAN+rVV10": -1.58, "optB88-vdW": -1.3, "RPBE": -0.32, "range": "1.26 eV, 114% of their mean size (0.35 eV without RPBE)", "signs": "agree"}, "reaction_energy_eV": {"rev-vdW-DF2": -0.25, "r²SCAN+rVV10": -0.36, "optB88-vdW": -0.3, "RPBE": -0.25, "range": "0.11 eV, 38% of their mean size (0.11 eV without RPBE)", "signs": "agree"}, "rates": {"about": "By transition-state theory, at kT/h over the highest in free energy of the top and the two sides, with no tunnelling, diffusion or count of equivalent paths. Where two fragments meet, a constant is per site, and is to be multiplied by both coverages. The adsorbate's atoms vibrate harmonically on a rigid slab, with imaginary modes and those under 50 cm⁻¹ raised to that, which understates the entropy of what is loosely bound.", "°C": [200, 300, 400], "forward": {"rev-vdW-DF2_zero_point_change_to_the_top_eV": -0.13, "rev-vdW-DF2_prefactor_over_the_top_at_300_°C_per_s": "4.4e+13", "log10_rate_constant_per_s": {"rev-vdW-DF2": [2.1, 4.2, 5.7], "r²SCAN+rVV10": [2.4, 4.5, 6.0], "optB88-vdW": [3.1, 5.0, 6.4], "RPBE": [2.6, 4.6, 6.1], "range": [1.0, 0.8, 0.7], "range_without_RPBE": [1.0, 0.8, 0.7]}}, "backward": {"rev-vdW-DF2_zero_point_change_to_the_top_eV": -0.06, "rev-vdW-DF2_prefactor_over_the_top_at_300_°C_per_s": "1.6e+13", "log10_rate_constant_per_s": {"rev-vdW-DF2": [-1.7, 1.0, 2.9], "r²SCAN+rVV10": [-2.6, 0.2, 2.2], "optB88-vdW": [-1.3, 1.3, 3.2], "RPBE": [-1.2, 1.4, 3.2], "range": [1.4, 1.2, 1.0], "range_without_RPBE": [1.3, 1.1, 1.0]}}, "from_the_gas": {"about": "Of an ideal gas that is trapped at every collision, and then either leaves or takes this step, on 15 sites a nm².", "collisions_per_site_and_s_at_10_Pa": [12000.0, 11000.0, 10000.0], "log10_chance_per_collision": {"rev-vdW-DF2": [0.0, 0.0, 0.0], "r²SCAN+rVV10": [0.0, 0.0, 0.0], "optB88-vdW": [0.0, 0.0, 0.0], "RPBE": [-0.9, -1.4, -1.7], "range": [0.9, 1.4, 1.7], "range_without_RPBE": [0.0, 0.0, 0.0]}}}, "in_rev-vdW-DF2": {"apart": {"CH3NCH2*": "C to 1 Si; N to 2 Si", "CH2*": "C to 2 Si", "CH3N*": "N to 2 Si"}, "along_the_path": {"before": {"eV_against_the_top_on_the_structures_mesh": -1.19, "parting_C1–N4_Å": 1.51, "bonded": "C to 1 Si; N to 2 Si"}, "top": {"eV_against_the_top_on_the_structures_mesh": 0.0, "parting_C1–N4_Å": 2.42, "bonded": "C to 1 Si; N to 2 Si"}, "after": {"eV_against_the_top_on_the_structures_mesh": -0.75, "parting_C1–N4_Å": 4.24, "bonded": "C to 1 Ni and 1 Si; N to 2 Si"}}, "at_the_top": {"bonds_to_the_slab_Å": {"C1–Si(s)": [1.82], "N4–Si(s)": [1.81, 1.82]}, "own_bonds_Å": {"C1–H2": 1.09, "C1–H3": 1.1, "N4–C5": 1.47, "C5–H6": 1.1, "C5–H7": 1.1, "C5–H8": 1.1}, "bader_charge_e": -1.97, "bader_charges_e": {"C1": -0.77, "H2": 0.05, "H3": 0.05, "N4": -1.68, "C5": 0.32, "H6": 0.01, "H7": 0.02, "H8": 0.02}, "work_function_eV": {"clean": 4.92, "with_it": 4.42}, "moment_of_the_cell_μB": 0.38, "largest_move_of_a_slab_atom_Å": 0.16, "wavenumbers_cm-1": "262i 102 150 153 175 267 376 389 529 609 674 752 1032 1071 1110 1325 1384 1423 1429 2900 2967 3004 3007 3106", "structure_Å": "C1 0.00 0.00 1.67; H2 0.42 -0.68 2.41; H3 -0.74 0.70 2.06; N4 -1.67 -1.60 0.97; C5 -2.31 -2.10 2.19; H6 -2.95 -2.97 2.00; H7 -1.53 -2.40 2.91; H8 -2.93 -1.31 2.64; Si(s) 0.71 0.20 0.00; Si(s) -2.48 -0.54 -0.26; Si(s) -0.74 -2.63 -0.21"}}, "notes": ["No barrier was sought between the gas and its adsorbed state."], "run_times": ["a search for a fragment's poses with the learned potential PET-MAD (98 atoms): 654 s on 16 vCPUs (AMD EPYC).", "a search for a step's saddles with the learned potential PET-MAD (98 atoms): 1,539 s on 16 vCPUs (AMD EPYC).", "rev-vdW-DF2 search for a saddle and its ends in our DFT code, with the learned potential PET-MAD choosing the steps (98 atoms): 617 s on 16 vCPUs (AMD EPYC).", "rev-vdW-DF2 relaxation of a slab in our DFT code (90 atoms): 40 s on 16 vCPUs (AMD EPYC).", "rev-vdW-DF2 single point on a slab in our DFT code, with a search for lower electronic states, 3 runs (90 to 98 atoms): 27 to 726 s each on 16 vCPUs (AMD EPYC).", "r²SCAN+rVV10 single point on a slab in our DFT code, with a search for lower electronic states, 2 runs (90 to 98 atoms): 126 to 393 s each on 16 vCPUs (AMD EPYC).", "optB88-vdW single point on a slab in our DFT code, with a search for lower electronic states, 2 runs (90 to 98 atoms): 44 to 426 s each on 16 vCPUs (AMD EPYC).", "RPBE single point on a slab in our DFT code, with a search for lower electronic states, 2 runs (90 to 98 atoms): 29 to 258 s each on 16 vCPUs (AMD EPYC).", "searches for saddles and their ends with a learned potential, and not DFT (98 atoms): 22 s on one shared H100.", "rev-vdW-DF2 force constants of an adsorbate by finite differences in our DFT code, 2 runs (98 atoms): 477 to 530 s each on 16 vCPUs (AMD EPYC)."]}